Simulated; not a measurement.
{"formula": "Co8RuSe8", "space_group": "Fm-3m", "property": "magnetic ground state among collinear orders", "method": {"name": "r²SCAN", "program": "dft", "known_error": "On metals of V to Ni other than oxides and halides in our tests, it told rightly whether a magnet has a net moment or is an antiferromagnet in 82 of 96, made strong magnets' net moments 14% too large on average, and gave moments to 13 of 22 that have no magnetic order. Its competing phases and elements may have used any of our builds. Put on one zero, their energies agreed within 0.13 meV per atom in nine of ten, but about one magnetic run in fifty ended in another state."}, "notes": ["The moments are spins alone, and a site's is that within a sphere whose radius is about 0.4 of its atom's shortest bond.", "Plain r²SCAN's moments in the antiferromagnetic metals that we tested were about right where the measured ones are large, but 1 to 2 μB too high where those are about 2 μB or less. Plain r²SCAN also gives moments, small or large, to many metals that have no magnetic order.", "r²SCAN puts the magnetic metals Cr, Fe and Co too low in energy beside many of their compounds, so this crystal's energy above the hull may be too high."], "caution": "Some of these results are doubtful; see the notes after them.", "values": {"magnetic_order": "antiferromagnetic", "kind_of_order_is_decided_in_this_method": false, "net_moment_μB_per_formula_unit": 0.0, "site_moments_μB": {"Co": [1.16, -1.16]}, "list_of_orders": [{"order": "the ground state's order (spins opposed in 2/3 of the Co–Co pairs at 2.51 Å and 2/3 at 3.56 Å)", "energy_meV_per_magnetic_atom": -22}, {"order": "spins opposed in half of the Co–Co pairs at 2.51 Å and 2/3 at 3.56 Å", "energy_meV_per_magnetic_atom": -18.0}, {"order": "spins opposed in 1/3 of the Co–Co pairs at 2.51 Å and 2/3 at 3.56 Å", "energy_meV_per_magnetic_atom": -17.0}, {"order": "spins opposed in 7/12 of the Co–Co pairs at 2.51 Å and 7/12 at 3.56 Å", "energy_meV_per_magnetic_atom": -15.4}, {"order": "spins opposed in all of the Co–Co pairs at 2.51 Å and none at 3.56 Å", "energy_meV_per_magnetic_atom": -7.8}, {"order": "parallel spins (0.6 μB on Co)", "energy_meV_per_magnetic_atom": 0}]}, "structure": {"cell": {"a": 10.437}, "sites": [["Co", "32f", 0.3782, 0.3782, 0.3782], ["Ru", "4a", 0, 0, 0], ["Se", "8c", 0.25, 0.25, 0.25], ["Se", "24e", 0.2374, 0, 0]], "relaxed_in": "r²SCAN", "starting_structure": "a guess, made by putting other elements into another crystal's structure, and relaxing or resizing it with learned potentials"}, "ground_state": {"method": "r²SCAN", "program": "dft", "energy_above_hull_meV_per_atom": 80}, "notes_on_the_results": {"notes": ["By their coarse meshes of k-points, the list's energies can be several meV off.", "The magnetic order is undecided, since the states that were compared may fill their orbitals differently. The values are for the one that ends lowest. Spins are opposed in 2/3 of the Co–Co pairs at 2.54 Å and in 2/3 at 3.60 Å. The spins form alternating (110) layers, 1.8 Å apart.", "This is the lowest state found from 27 collinear starts. The list's distances and energies, per Co, are from rougher runs with fewer k-points, on the structure relaxed from parallel spins. With the two compared states relaxed and with the full k-points, this state lies 27 meV per Co below parallel spins. The list leaves out further states, from −13.0 up.", "This order drops a symmetry axis through the Co ions, whose partly filled d level can then take a filling of its orbitals that parallel spins may have missed. So its difference from parallel spins may not be a coupling of the spins, and the order is in doubt."]}}